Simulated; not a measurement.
{"formula": "ZnSnSbP", "space_group": "Cc", "property": "piezoelectric response", "method": {"name": "r²SCAN+rVV10, from the Berry phases and stresses of strained cells, the Born charges and the vibrations at Γ, at 0 K, with the response to a field in r²SCAN", "program": "dft", "known_error": "In our tests of r²SCAN on three crystals like wurtzite, d₃₃ was 2 to 20% from the measured one, and a soft crystal's coefficients, or those whose electrons' and atoms' parts largely cancel, can be much further off."}, "notes": ["The coefficients are the independent ones of one domain, in Voigt's notation, with x along a and y in the plane of a and b. e is for a held strain, and d for a free crystal.", "The values leave out spin–orbit coupling.", "The remaining notes are on the crystal's structure and ground state.", "Without spin–orbit coupling, a narrow gap in r²SCAN+rVV10 of a compound of Sb, Te, Hg or Tl can be too wide as well as too narrow."], "caution": "Some of these results are doubtful; see the notes after them.", "values": {"largest_longitudinal_e_C_per_m2": 0.16, "largest_longitudinal_d_pC_per_N": 1.5, "largest_shear_d_pC_per_N": 2.0, "size_of_hydrostatic_d_pC_per_N": 1.0, "largest_longitudinal_g_mV_m_per_N": 9.8, "largest_thickness_coupling_k2_percent": 0.1, "largest_shear_thickness_coupling_k2_percent": 0.1, "largest_clamped_film_e31f_C_per_m2": 0.11, "largest_harvesting_figure_GPa": 0.1, "e_C_per_m2": {"e11": -0.1, "e12": -0.04, "e13": -0.04, "e15": 0.07, "e24": -0.06, "e26": 0.03, "e31": 0.07, "e32": -0.05, "e33": -0.01, "e35": -0.02}, "d_pC_per_N": {"d11": -0.9, "d12": -0.3, "d13": 0.1, "d15": 1.5, "d24": -1.4, "d26": 1.4, "d31": 0.8, "d32": -0.5, "d33": -0.2, "d35": -0.5}, "elastic_constants_GPa": {"C11": 113, "C12": 25.3, "C13": 46.3, "C22": 113, "C23": 46.4, "C33": 92.2, "C44": 45.3, "C55": 45.4, "C66": 23.2, "C15": 0.1, "C25": 0.1, "C35": 0.0, "C46": -0.6}}, "structure": {"cell": {"a": 8.429, "b": 8.431, "c": 7.268, "beta": 125.34}, "sites": [["Zn", "4a", 0, 0.1494, 0], ["Sn", "4a", 0.0378, 0.3886, 0.5008], ["Sb", "4a", 0.1316, 0.1097, 0.7513], ["P", "4a", 0.1564, 0.3652, 0.2499]], "relaxed_in": "r²SCAN+rVV10", "starting_structure": "a calculated one from the Open Quantum Materials Database"}, "ground_state": {"method": "r²SCAN+rVV10", "program": "dft", "energy_above_hull_meV_per_atom": 24, "magnetic_order": "none"}, "notes_on_the_results": {"notes": ["The longitudinal e is largest in size along (x, y, z) = (−0.88, 0.00, 0.47), at +0.16 C/m². Of that, +0.77 comes from the electrons with the atoms held, and −0.61 from the atoms' shifts.", "A plate's most nearly longitudinal thickness vibration has a coupling k² of up to 0.1%, with the plate's normal along (x, y, z) = (−0.91, 0.00, 0.41). Along it, the static permittivity with the cell held is 17.1, and the stiffness against stretching is 119 GPa. A shear thickness vibration's k² is up to 0.1%, with the normal along (x, y, z) = (−0.56, 0.49, 0.67). Its motion is along (x, y, z) = (0.67, 0.74, 0.04), with an e of 0.08 C/m² in size and a stiffness at zero field of 44.3 GPa. The static permittivity along that normal is 17.2.", "In a film that its substrate holds in the plane, the transverse coefficient e₃₁,f, which is the charge on its faces for a stretch in the plane, is up to 0.11 C/m² in size, with the film's normal along (x, y, z) = (0.60, 0.79, −0.06). With that normal, e₃₁,f is −0.11 C/m² for a stretch along (x, y, z) = (0.63, −0.53, −0.57), against +0.03 for one across that. Of the −0.11, −0.55 comes from the electrons with the atoms held, and +0.44 from the atoms' shifts. The harvesting figure e₃₁,f²/ε is up to 0.1 GPa, with the normal along (x, y, z) = (0.64, 0.77, 0.00), where the film's relative permittivity is 15.8.", "In size, the largest longitudinal d is 1.5 pC/N, along (x, y, z) = (−0.90, 0.00, 0.44). The largest voltage coefficient g of a plate with electrodes on its faces, which is d over the free crystal's permittivity, both along its normal, is 9.8 mV m/N, along (x, y, z) = (−0.91, 0.00, 0.41). The largest shear coefficient of any cut is 2.0 pC/N in size, with the field along b, and the shear in a plane that contains the field. The hydrostatic coefficient, which is the polarisation that an equal pressure on all sides gives, is 1.0 pC/N in size.", "The electrons' and the atoms' parts largely cancel, so e and the figures that follow from it are rough."]}, "run_times": {"this_property": ["r²SCAN+rVV10 finite-difference Γ-point phonons with their ground state (8 atoms, 200 k-points): 1.9 min on 16 vCPUs (AMD EPYC).", "r²SCAN DFPT permittivity and Born charges with their ground state (8 atoms, 200 k-points, further k-points of its own for the field's response): 2.3 min on 16 vCPUs (AMD EPYC).", "r²SCAN+rVV10 single point with Berry-phase polarisation, 9 runs (8 atoms, 448 k-points): 41 to 74 s each on 16 vCPUs, summing to 8.9 min.", "Together these used 3.5 vCPU-hours."]}}